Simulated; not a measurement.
{"material": "amorphous Ti₀.₉Sc₀.₁O₁.₉₅ on monolayer WSe₂", "family": "amorphous insulators on monolayer channels", "design": {"channel": "WSe2", "host": "Ti", "guest": "Sc", "share": 0.1, "nitrogen": 0}, "what": "one cell of amorphous Ti₀.₉Sc₀.₁O₁.₉₅", "formula": "Sc4Ti32O70", "method": "Quenched from the melt with the learned potential PET-MAD, which also gave the vibrations, and relaxed with its cell in r²SCAN (our DFT code). The gap with vibrations is from one snapshot, so its difference from the gap at rest is noisy. A gap is at Γ. It passes over one filled level for every 20 anions, and up to as many empty ones that are spread over fewer than ten atoms. The number of empty levels that are passed over is 1 in r²SCAN, 1 in HSE06, and in dielectric-dependent PBE0 1 at rest and 2 in the snapshot. So those four gaps may not all end on the same level. With 1 empty level passed over in each, and the same filled ones, the gaps would be 3.41, 4.62, 5.16 and 4.94 eV. Our DFT code is version 0.2.0, and VASP is version 6.6.1, in our patched build r10. PET-MAD gives forces in two ways, as the gradient of its energy and by a quicker direct prediction, which needn't agree with it. This cell was quenched with the gradient, and the glasses in the method's own check against measurements with the direct forces. The optical permittivity is from r²SCAN in VASP.", "check_against_measurements": {"summary": "This method failed its check, against 20 barriers for holes by photoemission on MoS₂ and WS₂ of one or more layers. A change of insulator was 1.31 eV off (root mean square), where 0.5 was allowed and predicting no change gives 1.28. The values were 1.0 eV off, and the worst, one each of TiO₂ and ZnO, 2.5 eV. Three changes of channel on silica were 0.95 eV off, against 0.57. Six conduction edges by internal photoemission were from 0.4 eV too low to 1.4 eV too high. These figures are from before hydrogen was tethered to the anions in the melt. The channel's gap, which the barrier for electrons subtracts, is unchecked, as are the density, the permittivity and the bonds.", "properties": {}}, "caveats": ["By our own rule, a cell is partly crystallised if its cations' strongest Bragg peak is over half a perfect crystal's. Glassy ones have 0.15 to 0.4 of it, and some lie between.", "The hybrid's gaps of these glasses can miss those of real films by about 2 eV either way. Silica's is 9.9 eV against a measured 8.9 (Afanas'ev and Stesmans, 2000)."], "quench_ps": 14.7, "partly_crystallised": false, "density_g_cm3": 3.272, "optical_permittivity_zz": 4.412, "gap_ev": {"r2scan": 3.409, "hse06": 4.621, "dielectric_dependent_pbe0": 5.164, "dielectric_dependent_pbe0_with_vibrations": 5.014}, "cations": {"Sc": {"anions_around": 6.0, "median_bond_angstrom": 2.165}, "Ti": {"anions_around": 5.188, "median_bond_angstrom": 1.895}}, "largest_force_left_ev_angstrom": 0.038, "structure_from_learned_potential": {"lattice_angstrom": [[11.31, 0.0, 0.0], [0.0, 11.31, 0.0], [0.0, 0.0, 11.31]], "sites_fractional": [["O", 0.071, 0.6488, 0.3068], ["O", 0.452, 0.2882, 0.1396], ["O", 0.1123, 0.6858, 0.0749], ["O", 0.415, 0.0991, 0.7393], ["O", 0.1985, 0.4802, 0.5446], ["O", 0.994, 0.4906, 0.6378], ["Ti", 0.7814, 0.4414, 0.4445], ["Ti", 0.5718, 0.5703, 0.3814], ["Ti", 0.8038, 0.7305, 0.9087], ["O", 0.5682, 0.4872, 0.7594], ["Ti", 0.9444, 0.1683, 0.343], ["O", 0.8815, 0.0428, 0.2727], ["O", 0.1098, 0.1303, 0.0869], ["Ti", 0.3078, 0.7241, 0.101], ["Ti", 0.1303, 0.9694, 0.0891], ["O", 0.0313, 0.9268, 0.9762], ["Ti", 0.4616, 0.1207, 0.1599], ["O", 0.106, 0.1388, 0.3439], ["O", 0.2556, 0.4468, 0.8276], ["O", 0.2879, 0.7552, 0.2586], ["Ti", 0.8009, 0.2112, 0.5731], ["Ti", 0.0537, 0.9202, 0.816], ["Ti", 0.5914, 0.3443, 0.239], ["O", 0.7239, 0.868, 0.6283], ["O", 0.766, 0.3737, 0.6134], ["O", 0.9656, 0.9526, 0.6672], ["Ti", 0.0265, 0.1214, 0.6584], ["O", 0.9109, 0.5121, 0.4076], ["O", 0.3059, 0.5508, 0.1214], ["O", 0.01, 0.4822, 0.0857], ["Sc", 0.2886, 0.1829, 0.6588], ["O", 0.1257, 0.2805, 0.688], ["O", 0.8316, 0.5757, 0.7964], ["O", 0.1012, 0.0744, 0.7935], ["Ti", 0.2404, 0.0853, 0.4031], ["O", 0.0382, 0.502, 0.8575], ["Ti", 0.0545, 0.2802, 0.0988], ["O", 0.5174, 0.8011, 0.5976], ["O", 0.2918, 0.3621, 0.3337], ["Sc", 0.4416, 0.9059, 0.9775], ["O", 0.2463, 0.9312, 0.4116], ["O", 0.4881, 0.4754, 0.2443], ["O", 0.3472, 0.0873, 0.2555], ["Ti", 0.411, 0.434, 0.7674], ["Ti", 0.4886, 0.1538, 0.8668], ["Ti", 0.769, 0.2489, 0.9968], ["Sc", 0.1748, 0.519, 0.9937], ["O", 0.2708, 0.8932, 0.0491], ["O", 0.3709, 0.6077, 0.696], ["O", 0.2057, 0.3556, 0.0862], ["Ti", 0.9096, 0.8837, 0.3014], ["O", 0.6958, 0.3221, 0.1165], ["Ti", 0.2907, 0.7267, 0.7923], ["Ti", 0.9933, 0.6402, 0.1629], ["O", 0.4085, 0.0956, 0.9945], ["O", 0.2763, 0.6625, 0.9308], ["O", 0.5815, 0.7264, 0.369], ["O", 0.8877, 0.7634, 0.2015], ["O", 0.5372, 0.3276, 0.4203], ["O", 0.4273, 0.8149, 0.8164], ["O", 0.2024, 0.7096, 0.4878], ["O", 0.5454, 0.9795, 0.4295], ["Ti", 0.337, 0.4049, 0.183], ["Ti", 0.9042, 0.4742, 0.9466], ["O", 0.1467, 0.6407, 0.7114], ["O", 0.9332, 0.3038, 0.9838], ["O", 0.6506, 0.1675, 0.9122], ["O", 0.9432, 0.7706, 0.8247], ["O", 0.0019, 0.8539, 0.4339], ["O", 0.5809, 0.1695, 0.2781], ["Ti", 0.3017, 0.6035, 0.5504], ["Ti", 0.1331, 0.436, 0.7042], ["O", 0.5855, 0.9645, 0.8609], ["O", 0.3771, 0.1776, 0.4837], ["O", 0.6629, 0.7273, 0.8241], ["O", 0.7846, 0.8673, 0.4188], ["O", 0.4206, 0.5345, 0.4616], ["O", 0.4474, 0.3093, 0.8603], ["Ti", 0.5847, 0.8375, 0.7438], ["O", 0.7724, 0.8657, 0.9836], ["O", 0.8869, 0.1906, 0.7092], ["Ti", 0.6184, 0.8442, 0.4793], ["O", 0.7634, 0.3854, 0.8804], ["Ti", 0.7216, 0.4631, 0.7447], ["O", 0.9717, 0.2851, 0.2302], ["O", 0.5713, 0.9931, 0.101], ["O", 0.081, 0.8992, 0.2285], ["O", 0.3731, 0.3516, 0.6324], ["O", 0.6683, 0.5517, 0.5068], ["Ti", 0.3897, 0.362, 0.4608], ["Ti", 0.8821, 0.8561, 0.5604], ["Ti", 0.9872, 0.6353, 0.7327], ["Ti", 0.1689, 0.8047, 0.3468], ["O", 0.931, 0.1207, 0.508], ["Sc", 0.0441, 0.5931, 0.4797], ["O", 0.1729, 0.0993, 0.5613], ["O", 0.8174, 0.278, 0.4149], ["O", 0.8093, 0.1033, 0.0481], ["O", 0.8479, 0.6151, 0.0192], ["O", 0.1894, 0.8534, 0.7814], ["O", 0.4543, 0.7584, 0.0692], ["Ti", 0.5427, 0.1372, 0.4394], ["O", 0.9329, 0.7036, 0.5904], ["Ti", 0.692, 0.0058, 0.9944], ["O", 0.653, 0.1478, 0.5558], ["O", 0.6918, 0.4662, 0.3058]]}, "structure_after_r2scan": {"lattice_angstrom": [[10.961, 0.188, 0.228], [0.188, 11.568, -0.15], [0.228, -0.15, 11.344]], "sites_fractional": [["O", 0.0475, 0.6576, 0.3098], ["O", 0.4562, 0.2895, 0.1401], ["O", 0.1108, 0.6851, 0.078], ["O", 0.412, 0.0927, 0.7407], ["O", 0.2062, 0.4697, 0.5446], ["O", 0.9945, 0.4891, 0.6387], ["Ti", 0.7777, 0.4315, 0.4431], ["Ti", 0.569, 0.5712, 0.3834], ["Ti", 0.7964, 0.7332, 0.9039], ["O", 0.5694, 0.4886, 0.7726], ["Ti", 0.9409, 0.167, 0.3424], ["O", 0.8742, 0.044, 0.275], ["O", 0.1203, 0.1213, 0.083], ["Ti", 0.3159, 0.7165, 0.097], ["Ti", 0.1293, 0.9623, 0.0895], ["O", 0.033, 0.9177, 0.9769], ["Ti", 0.4675, 0.1253, 0.1597], ["O", 0.1076, 0.1275, 0.344], ["O", 0.2578, 0.4492, 0.8286], ["O", 0.2847, 0.7425, 0.2549], ["Ti", 0.7929, 0.2116, 0.5765], ["Ti", 0.0473, 0.9167, 0.8153], ["Ti", 0.5954, 0.3443, 0.241], ["O", 0.7185, 0.874, 0.6283], ["O", 0.7643, 0.3733, 0.613], ["O", 0.959, 0.9524, 0.667], ["Ti", 0.0187, 0.113, 0.6632], ["O", 0.9202, 0.4819, 0.4082], ["O", 0.3131, 0.5467, 0.1114], ["O", 0.0008, 0.4935, 0.09], ["Sc", 0.2933, 0.1827, 0.6561], ["O", 0.1263, 0.2789, 0.6965], ["O", 0.8257, 0.5825, 0.7908], ["O", 0.0872, 0.0694, 0.7988], ["Ti", 0.2428, 0.0773, 0.4069], ["O", 0.0371, 0.5083, 0.8584], ["Ti", 0.064, 0.2696, 0.0967], ["O", 0.5044, 0.8234, 0.602], ["O", 0.2847, 0.3698, 0.3326], ["Sc", 0.4519, 0.9046, 0.991], ["O", 0.2522, 0.924, 0.4087], ["O", 0.4872, 0.4756, 0.2468], ["O", 0.3548, 0.0867, 0.2597], ["Ti", 0.4177, 0.421, 0.7734], ["Ti", 0.4892, 0.1405, 0.867], ["Ti", 0.7805, 0.2505, 0.9892], ["Sc", 0.1753, 0.5214, 0.9944], ["O", 0.2757, 0.8858, 0.0523], ["O", 0.3843, 0.6229, 0.6938], ["O", 0.2051, 0.3581, 0.0869], ["Ti", 0.9067, 0.8892, 0.2996], ["O", 0.7066, 0.3212, 0.1151], ["Ti", 0.3021, 0.7319, 0.7958], ["Ti", 0.9813, 0.6499, 0.1618], ["O", 0.407, 0.0943, 0.9995], ["O", 0.2792, 0.6622, 0.9296], ["O", 0.5764, 0.7253, 0.3784], ["O", 0.8742, 0.7794, 0.1937], ["O", 0.5336, 0.3302, 0.4187], ["O", 0.4253, 0.829, 0.8288], ["O", 0.1959, 0.699, 0.4805], ["O", 0.5466, 0.9863, 0.4241], ["Ti", 0.3384, 0.4072, 0.1831], ["Ti", 0.9044, 0.4798, 0.9549], ["O", 0.1553, 0.6317, 0.703], ["O", 0.9468, 0.3087, 0.9849], ["O", 0.6539, 0.1707, 0.9168], ["O", 0.9408, 0.7688, 0.8169], ["O", 0.0031, 0.8673, 0.4358], ["O", 0.5881, 0.1733, 0.2739], ["Ti", 0.2896, 0.6056, 0.5662], ["Ti", 0.1353, 0.4309, 0.7065], ["O", 0.587, 0.977, 0.8611], ["O", 0.3724, 0.18, 0.4808], ["O", 0.6556, 0.74, 0.8215], ["O", 0.7832, 0.8625, 0.4217], ["O", 0.4163, 0.5352, 0.4667], ["O", 0.4496, 0.2979, 0.8571], ["Ti", 0.5834, 0.8529, 0.7416], ["O", 0.7761, 0.8739, 0.973], ["O", 0.8722, 0.1875, 0.7144], ["Ti", 0.6101, 0.8503, 0.4787], ["O", 0.7734, 0.39, 0.8825], ["Ti", 0.7275, 0.4634, 0.7493], ["O", 0.9759, 0.2773, 0.2305], ["O", 0.5813, 0.9988, 0.1023], ["O", 0.0803, 0.8954, 0.2295], ["O", 0.3778, 0.3485, 0.6347], ["O", 0.6652, 0.5489, 0.5059], ["Ti", 0.3786, 0.3731, 0.4623], ["Ti", 0.8847, 0.8527, 0.5582], ["Ti", 0.9868, 0.634, 0.7237], ["Ti", 0.1679, 0.8036, 0.352], ["O", 0.9317, 0.1279, 0.5095], ["Sc", 0.0449, 0.5777, 0.4679], ["O", 0.173, 0.0948, 0.5663], ["O", 0.8029, 0.2693, 0.4117], ["O", 0.8272, 0.1069, 0.0355], ["O", 0.8378, 0.6234, 0.0155], ["O", 0.1849, 0.847, 0.7682], ["O", 0.4667, 0.7541, 0.069], ["Ti", 0.542, 0.1422, 0.4336], ["O", 0.9393, 0.7, 0.5806], ["Ti", 0.7032, 0.0164, 0.9901], ["O", 0.6424, 0.1527, 0.5582], ["O", 0.6955, 0.4641, 0.304]]}, "run_times": ["r²SCAN and HSE06 on the channel in our DFT code, 2 runs (3 to 12 atoms): 24 to 45 s each on 16 vCPUs (AMD EPYC, Intel Xeon).", "melt and quench of the film with PET-MAD, 16 runs (136 atoms): 1,655 to 2,268 s each on 4 vCPUs (AMD EPYC).", "relaxation of the sheet on the film with PET-MAD and D3, 16 runs (172 atoms): 374 to 688 s each on 4 vCPUs (AMD EPYC, Intel Xeon).", "r²SCAN+rVV10 relaxation of the stack in our DFT code, 16 runs (172 atoms): 77 to 213 s each on 16 vCPUs (AMD EPYC, Intel Xeon).", "melt, quench and vibrations of the glass with PET-MAD, on its energy's gradient, 6 runs (106 atoms): 3,785 to 3,989 s each on 4 vCPUs (AMD EPYC).", "r²SCAN relaxation of the glass in our DFT code, 6 runs (106 atoms): 157 to 917 s each on 16 vCPUs (AMD EPYC, Intel Xeon).", "levels of the glass in our DFT code, once with HSE06 and twice with dielectric-dependent PBE0, 6 runs (106 atoms): 268 to 999 s each on 16 vCPUs (AMD EPYC, Intel Xeon)."]}